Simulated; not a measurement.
{"material": "amorphous SiO₂/largely crystalline HfO₂ with an oxide layer of 50% Ca and 50% Sm", "family": "dipole layers between amorphous silica and largely crystalline hafnia", "design": {"dopant": "Sm", "codopant": "Ca", "share": 50}, "added_cations_1e14_per_cm2": {"Ca": 3.63, "Sm": 3.63}, "method": "Learned potentials made this structure. NEP89 quenched the two films, and PET-MAD relaxed them, and then, with every mass set to 25 u, melted the middle of the stack at 5000 K, held it at 3200 K for 4.5 ps, cooled it to 1400 K in 9 ps and then to 100 K, and relaxed it. r²SCAN in our DFT code at 500 eV (PAW, Γ point, dipole correction) then relaxed it for up to 12 steps, towards 0.12 eV/Å. Atoms tagged 0 stayed where the potentials put them, and those tagged 2 moved as one body. The undoped stacks' and crystalline oxides' values were calculated beforehand in our DFT code, with the same PAW files. A threshold shift is the vacuum step of a blank, which is the same stack with a layer of HfO₂, less this stack's. The learned potential is poor for open 4f shells, so it melted Y in place of Sm, and only the DFT relaxation tells the two apart. There Sm is trivalent, with its 4f electrons held in the core, so their levels are left out of the gap.", "check_against_measurements": "This method missed its check: for six elements, differences between mean shifts were 0.32 V off, where 0.25 was allowed and predicting no change gives 0.44. That supports a large change's direction, and not its size. The other quantities are unchecked. No measured shift was compared for Ca. No measured shift was compared for Sm.", "limits": "There is no silicon channel, gate metal or fixed charge, and the layer was put at the interface by hand. The potentials have no explicit long-range electrostatics. PET-MAD's energies favour large dipoles more than r²SCAN's do, so it probably exaggerates differences between layers. The slab's free faces can set its gap. The melt's height is fixed by an assumed volume for each oxide, which the added thickness mostly repeats.", "note": "This is one small glass. Its step scatters from glass to glass by 0.6 to 1.2 V, depending on the layer, so only the mean of many is a prediction. A state's shares are as our DFT code divides it among the atoms, and another division would give other shares.", "caution": "Some of these results are doubtful; see the notes after them.", "zero_of_the_shifts": "The blank only adds HfO₂ to HfO₂, which should shift nothing, yet its vacuum step lies 0.26 ± 0.05 V from that of the stack with no layer, for an unknown cause. So the zero of these shifts is unsure by about that much, and those from the blank were mostly more negative than the measured ones.", "threshold_shift_of_all_cells_V": {"mean": -0.645, "standard_error": 0.078, "cells": 128, "mean_from_the_stack_with_no_layer": -0.38}, "r2SCAN": {"vacuum_step_hafnia_less_silica_eV": -0.692, "slab_gap_eV": 4.24, "highest_filled_state_shares": {"O": 0.95, "Si": 0.0, "Hf": 0.04, "Ca": 0.0, "Sm": 0.0}, "lowest_empty_state_shares": {"O": 0.57, "Si": 0.06, "Hf": 0.1, "Ca": 0.17, "Sm": 0.1}, "threshold_shift_V": -0.283, "largest_force_left_eV_per_angstrom": 0.116, "dopants": {"Ca": {"effective_coordination_number": 5.42, "oxygen_bond_angstrom": 2.375, "share_of_its_oxygens_on_Si": 0.6, "share_of_its_oxygens_on_Hf": 0.4}, "Sm": {"effective_coordination_number": 5.12, "oxygen_bond_angstrom": 2.316, "share_of_its_oxygens_on_Si": 0.56, "share_of_its_oxygens_on_Hf": 0.31}}, "Si_O_Si_bridges": 42, "oxygens_on_one_Si": 12, "O_O_bonds": 0}, "structure_from_the_learned_potentials": {"cell_angstrom": [10.5, 10.5, 29.0], "elements": "O O O O O O Si O Si Si Si O O O O O Si Si Si O O O O O O Si Si Si O O O Si O O O O Si O O O O Si O O O O Si Si O O Si Si O O Si O O O O O Si Si Si Si O O O Si O O O Si O O Hf O O Hf O Hf O O O Hf O Hf O O O O Hf O Hf Hf Hf Hf O O O O O O Hf O O O Hf O Hf O O O O Hf O O Hf Hf O O O Hf O O Hf O Hf O O O Hf Hf O O O Hf Hf O O O O Hf O O Ca O O O O O O O Sm O Sm O Ca O Ca Sm Ca Sm", "tags": "101110011011010001010010011000100001011110010000100011110011111001010101211122122221221112212111211211222111121122221212211221122111221221112221111111111111111111", "positions_angstrom": [[8.012, 2.53, 10.106], [5.072, 6.774, 6.54], [4.12, 6.042, 11.004], [8.061, 5.178, 11.048], [0.301, 8.425, 12.108], [7.881, 7.636, 6.203], [1.552, 8.604, 6.546], [5.716, 9.089, 10.582], [3.167, 5.324, 9.853], [4.148, 9.952, 6.378], [5.721, 8.979, 12.211], [1.732, 6.3, 9.789], [2.979, 3.093, 6.447], [4.276, 9.66, 12.611], [3.766, 5.393, 8.27], [9.77, 1.144, 8.635], [4.413, 2.364, 6.679], [4.613, 6.272, 12.564], [8.202, 1.289, 9.039], [2.68, 3.949, 10.496], [1.189, 4.68, 8.029], [5.832, 3.13, 6.371], [1.807, 0.116, 12.192], [2.469, 7.542, 7.41], [9.342, 5.638, 5.482], [1.181, 7.212, 11.279], [3.072, 9.806, 11.508], [9.357, 4.074, 5.929], [6.7, 7.83, 8.395], [0.802, 9.751, 7.409], [10.158, 6.718, 10.479], [0.252, 5.694, 8.89], [4.373, 0.968, 5.831], [9.897, 6.681, 7.89], [2.63, 5.498, 5.947], [7.959, 7.911, 10.682], [3.447, 0.871, 8.832], [5.703, 2.404, 13.944], [0.509, 9.921, 10.018], [5.21, 4.904, 13.2], [8.907, 6.865, 12.96], [7.42, 2.819, 6.651], [1.883, 1.278, 8.649], [1.39, 8.224, 14.699], [0.444, 3.66, 5.841], [4.423, 2.023, 8.267], [1.805, 4.212, 6.572], [0.62, 0.262, 8.648], [2.517, 8.311, 11.094], [3.784, 10.035, 7.971], [9.432, 7.019, 6.35], [6.34, 7.835, 6.817], [3.531, 6.882, 13.603], [9.961, 4.401, 9.525], [7.034, 8.789, 9.698], [1.244, 5.974, 12.387], [8.34, 2.939, 5.243], [7.462, 1.465, 7.584], [5.793, 7.4, 12.565], [3.604, 0.347, 10.363], [4.708, 3.662, 14.154], [8.722, 6.659, 11.37], [2.708, 7.3, 14.956], [3.541, 6.37, 6.995], [8.438, 3.956, 7.327], [7.68, 10.313, 9.533], [2.795, 9.296, 5.673], [8.962, 3.867, 10.631], [5.598, 9.187, 6.253], [9.632, 0.181, 12.281], [0.24, 7.899, 5.806], [0.39, 9.982, 11.639], [7.724, 3.032, 21.739], [0.917, 3.707, 17.899], [2.543, 6.464, 19.645], [6.868, 9.819, 12.984], [7.724, 10.033, 21.74], [3.886, 1.278, 22.236], [8.272, 1.303, 14.641], [1.22, 6.527, 23.332], [7.768, 1.28, 23.696], [10.252, 6.529, 21.938], [10.251, 3.029, 21.94], [7.722, 2.854, 19.58], [2.515, 4.778, 23.708], [1.221, 3.027, 23.332], [0.896, 9.644, 18.251], [2.07, 5.933, 15.576], [8.877, 2.734, 17.861], [7.768, 4.779, 23.695], [6.475, 3.026, 23.326], [3.212, 8.33, 20.068], [9.138, 4.778, 22.224], [2.234, 3.166, 19.587], [4.777, 4.714, 17.724], [7.574, 9.937, 19.626], [0.074, 1.278, 23.752], [1.16, 1.404, 19.528], [6.432, 1.162, 19.661], [5.328, 1.277, 23.757], [8.95, 1.233, 20.06], [3.497, 2.986, 17.924], [1.221, 10.026, 23.332], [0.074, 4.779, 23.754], [2.474, 6.531, 21.75], [6.588, 8.307, 15.915], [7.852, 6.647, 16.28], [8.897, 4.474, 20.061], [4.888, 1.463, 18.388], [10.25, 10.027, 21.941], [9.417, 7.937, 16.009], [3.558, 10.352, 17.979], [4.999, 10.027, 21.945], [6.474, 6.526, 23.325], [2.515, 1.281, 23.709], [5.327, 8.276, 23.757], [5.173, 8.038, 17.305], [9.138, 1.278, 22.224], [3.619, 1.353, 20.118], [2.473, 3.032, 21.749], [7.725, 6.531, 21.739], [10.236, 5.061, 18.733], [0.82, 6.875, 18.616], [2.516, 8.28, 23.706], [3.887, 8.277, 22.235], [9.042, 8.488, 19.986], [9.844, 8.266, 18.125], [5.328, 4.777, 23.757], [7.767, 8.279, 23.694], [6.146, 6.17, 17.305], [2.422, 10.18, 19.593], [10.174, 1.112, 18.191], [0.073, 8.276, 23.754], [4.999, 3.027, 21.945], [8.829, 6.435, 18.015], [6.475, 10.026, 23.326], [9.138, 8.277, 22.224], [6.063, 3.442, 18.554], [6.106, 8.904, 18.829], [3.728, 4.73, 19.933], [4.999, 6.526, 21.943], [3.886, 4.777, 22.236], [2.473, 10.034, 21.75], [1.175, 4.855, 20.13], [1.976, 9.931, 16.177], [8.789, 10.095, 17.953], [0.444, 1.343, 16.38], [8.718, 5.098, 15.453], [3.647, 8.262, 15.92], [3.157, 3.312, 13.787], [4.642, 4.166, 15.764], [5.748, 0.847, 16.809], [9.388, 2.883, 15.571], [0.46, 3.897, 14.41], [0.076, 6.115, 14.418], [3.791, 6.503, 18.041], [2.19, 3.677, 15.88], [9.732, 3.233, 11.891], [9.006, 9.057, 13.786], [6.296, 0.535, 14.865], [8.039, 1.619, 12.432], [1.497, 3.723, 12.346]]}, "structure_after_r2SCAN": {"cell_angstrom": [10.5, 10.5, 29.0], "elements": "O O O O O O Si O Si Si Si O O O O O Si Si Si O O O O O O Si Si Si O O O Si O O O O Si O O O O Si O O O O Si Si O O Si Si O O Si O O O O O Si Si Si Si O O O Si O O O Si O O Hf O O Hf O Hf O O O Hf O Hf O O O O Hf O Hf Hf Hf Hf O O O O O O Hf O O O Hf O Hf O O O O Hf O O Hf Hf O O O Hf O O Hf O Hf O O O Hf Hf O O O Hf Hf O O O O Hf O O Ca O O O O O O O Sm O Sm O Ca O Ca Sm Ca Sm", "tags": "101110011011010001010010011000100001011110010000100011110011111001010101211122122221221112212111211211222111121122221212211221122111221221112221111111111111111111", "positions_angstrom": [[7.959, 2.566, 10.023], [5.072, 6.774, 6.54], [4.085, 6.017, 10.922], [7.977, 5.263, 10.838], [0.268, 8.411, 12.048], [7.881, 7.636, 6.203], [1.552, 8.604, 6.546], [5.611, 8.992, 10.459], [3.136, 5.292, 9.806], [4.148, 9.952, 6.378], [5.685, 8.841, 12.077], [1.718, 6.29, 9.744], [2.979, 3.093, 6.447], [4.281, 9.574, 12.569], [3.766, 5.393, 8.27], [9.77, 1.144, 8.635], [4.413, 2.364, 6.679], [4.572, 6.171, 12.473], [8.202, 1.289, 9.039], [2.688, 3.887, 10.373], [1.189, 4.68, 8.029], [5.832, 3.13, 6.371], [1.805, 0.072, 12.182], [2.469, 7.542, 7.41], [9.342, 5.638, 5.482], [1.158, 7.202, 11.224], [3.063, 9.77, 11.478], [9.357, 4.074, 5.929], [6.7, 7.83, 8.395], [0.802, 9.751, 7.409], [10.139, 6.741, 10.392], [0.252, 5.694, 8.89], [4.373, 0.968, 5.831], [9.897, 6.681, 7.89], [2.63, 5.498, 5.947], [7.978, 7.999, 10.611], [3.447, 0.871, 8.832], [5.651, 2.259, 13.692], [0.532, 9.901, 9.991], [5.127, 4.772, 13.052], [8.812, 6.876, 12.835], [7.42, 2.819, 6.651], [1.883, 1.278, 8.649], [1.32, 8.13, 14.544], [0.444, 3.66, 5.841], [4.423, 2.023, 8.267], [1.805, 4.212, 6.572], [0.62, 0.262, 8.648], [2.498, 8.293, 11.043], [3.784, 10.035, 7.971], [9.432, 7.019, 6.35], [6.34, 7.835, 6.817], [3.499, 6.818, 13.484], [10.06, 4.357, 9.65], [6.996, 8.817, 9.659], [1.21, 5.928, 12.275], [8.34, 2.939, 5.243], [7.462, 1.465, 7.584], [5.771, 7.277, 12.459], [3.604, 0.345, 10.364], [4.634, 3.491, 13.963], [8.681, 6.699, 11.253], [2.647, 7.225, 14.816], [3.541, 6.37, 6.995], [8.438, 3.956, 7.327], [7.606, 10.359, 9.559], [2.795, 9.296, 5.673], [8.857, 3.898, 10.617], [5.598, 9.187, 6.253], [9.643, 0.244, 12.185], [0.24, 7.899, 5.806], [0.378, 9.966, 11.605], [7.492, 2.937, 21.438], [0.704, 3.606, 17.61], [2.324, 6.381, 19.357], [6.881, 9.68, 12.729], [7.491, 9.938, 21.439], [3.653, 1.184, 21.936], [8.093, 0.947, 14.44], [0.988, 6.433, 23.031], [7.535, 1.186, 23.396], [10.02, 6.435, 21.637], [10.019, 2.934, 21.639], [7.528, 2.758, 19.3], [2.282, 4.683, 23.407], [0.988, 2.933, 23.031], [0.693, 9.554, 17.98], [2.067, 5.85, 15.449], [8.673, 2.624, 17.575], [7.535, 4.685, 23.394], [6.242, 2.932, 23.025], [2.993, 8.246, 19.758], [8.905, 4.684, 21.923], [2.005, 3.077, 19.3], [4.601, 4.63, 17.49], [7.37, 9.87, 19.343], [-0.158, 1.183, 23.451], [0.947, 1.317, 19.233], [6.226, 1.086, 19.442], [5.096, 1.182, 23.456], [8.75, 1.13, 19.762], [3.296, 2.919, 17.658], [0.988, 9.932, 23.031], [-0.159, 4.684, 23.453], [2.242, 6.437, 21.449], [6.411, 8.258, 15.69], [7.661, 6.568, 15.995], [8.685, 4.385, 19.76], [4.697, 1.42, 18.167], [10.018, 9.933, 21.64], [9.259, 7.849, 15.761], [3.344, 10.345, 17.684], [4.766, 9.933, 21.644], [6.242, 6.432, 23.024], [2.283, 1.186, 23.408], [5.095, 8.182, 23.456], [5.014, 7.912, 17.11], [8.905, 1.184, 21.924], [3.396, 1.272, 19.839], [2.24, 2.938, 21.448], [7.493, 6.437, 21.438], [10.025, 4.968, 18.444], [0.618, 6.78, 18.313], [2.283, 8.185, 23.405], [3.654, 8.183, 21.934], [8.822, 8.396, 19.702], [9.642, 8.176, 17.862], [5.095, 4.683, 23.456], [7.534, 8.185, 23.393], [5.976, 6.068, 17.027], [2.22, 10.102, 19.295], [9.962, 1.001, 17.907], [-0.159, 8.182, 23.453], [4.766, 2.933, 21.644], [8.619, 6.35, 17.733], [6.242, 9.932, 23.026], [8.906, 8.183, 21.923], [5.858, 3.372, 18.344], [5.883, 8.822, 18.618], [3.499, 4.641, 19.647], [4.767, 6.432, 21.642], [3.653, 4.683, 21.935], [2.24, 9.939, 21.449], [0.948, 4.764, 19.841], [1.812, 9.9, 15.927], [8.574, 9.991, 17.661], [0.263, 1.202, 16.102], [8.508, 5.009, 15.196], [3.55, 8.261, 15.726], [3.084, 3.119, 13.609], [4.571, 3.991, 15.555], [5.695, 0.808, 16.681], [9.169, 2.749, 15.247], [0.387, 3.83, 14.275], [-0.026, 6.091, 14.294], [3.634, 6.428, 17.804], [2.081, 3.556, 15.678], [9.422, 3.255, 11.975], [8.934, 9.132, 13.728], [6.027, 0.234, 14.693], [7.785, 1.457, 12.272], [1.358, 3.574, 12.174]]}, "notes_on_the_results": {"known_limit": "Where our DFT code holds a lanthanide's 4f shell in the core, it uses pslibrary's PAW files with an added f projector. That projector was set by agreement with VASP, so a repeat in VASP isn't wholly independent. "}, "run_times": ["melt and quench of 2 cells with the learned potential PET-MAD, 64 runs (162 atoms): 2,143 to 5,808 s each on 4 vCPUs (AMD EPYC, Intel Xeon).", "r²SCAN relaxation in our DFT code, 128 runs (162 atoms): 126 to 911 s each on 16 vCPUs (AMD EPYC, Intel Xeon).", "HSE06 single point in our DFT code, 4 runs (162 atoms): 661 to 1,191 s each on 16 vCPUs (AMD EPYC, Intel Xeon)."]}